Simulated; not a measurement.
{"formula": "NiAuSn4", "space_group": "P2_1/c", "property": "orbital make-up of the electronic states", "method": {"name": "r²SCAN, with Löwdin's projections of the states", "program": "our DFT code", "known_error": "In our tests on 61 crystals, our DFT code and VASP agreed within 0.05 eV on a centre and 1 point on a share nine times in ten, but another choice of orbitals often changes a share by 10 to 60% of itself, and typically moves a centre by 0.1 eV, or by 0.3 for an early metal's d and 0.7 for a metal's p."}, "notes": ["Our DFT code projects the states on free atoms' orbitals, made orthogonal by Löwdin's method, and our own script averages over energy, so counts and shares are approximate.", "A shell's centre is the mean energy of the middle 80% of its filled states, over all its element's atoms, and its marks are the means around their 10% and 90% points. Its count includes its share of the bonds, so a formally empty shell has one too.", "Energies are from the Fermi level, and states are counted down to −12 eV, or −17 for Sn 5s and Sn 5p. A shell may have gaps between its marks, so its centre is a mean and needn't be a level. Weight in a distant band can pull a mark far out, and the centre too.", "Densities of states are of both spins, and are converged to about 5%, except beside narrow peaks and in dips. Those at the Fermi level are averaged over about 0.1 eV, so beside a steep edge they take in its tail.", "The rest of the states lies in shells that aren't named, such as most elements' outer s, or in no orbital, as between the atoms. Most metals' empty p shells aren't projected on, so their neighbours' counts and shares take in part of that weight.", "These states are calculated without spin–orbit coupling, which would split Au 5d and Sn 5p.", "The remaining notes are on the crystal's structure and ground state.", "r²SCAN puts grey tin, the reference for Sn, about 0.1 eV per atom too far below white tin, the metal (against the real difference in Mehl et al., arXiv:2010.07168). So a metal's formation energy can be about 0.1 eV too high for each Sn atom, as our fit to measured intermetallics also finds, with a wide scatter. That changes its energy above the hull only where elemental Sn is a competing phase."], "values": {"filled_shells": {"Ni 3d": {"electrons_per_atom": 8.9, "centre_eV": -2.23, "lower_mark_eV": -3.3, "upper_mark_eV": -1.3}, "Au 5d": {"electrons_per_atom": 9.6, "centre_eV": -4.71, "lower_mark_eV": -5.9, "upper_mark_eV": -3.7}, "Sn 5s": {"electrons_per_atom": 1.6, "centre_eV": -6.96, "lower_mark_eV": -9.7, "upper_mark_eV": -2.5}, "Sn 5p": {"electrons_per_atom": 2.5, "centre_eV": -3.0, "lower_mark_eV": -7.6, "upper_mark_eV": -0.5}}, "states_at_the_fermi_level_per_eV_per_atom": 0.38, "mean_states_per_eV_per_atom_in_ranges_from_the_fermi_level": {"−1.5 to 0 eV": 0.56, "−0.3 to 0 eV": 0.41, "0 to 0.3 eV": 0.37, "0 to 1.5 eV": 0.4}, "shares_at_the_fermi_level_percent": {"Sn 5p": 72, "Ni 3d": 9, "Sn 5s": 9, "Au 5d": 2, "the rest": 7}, "states_at_the_fermi_level_per_eV_per_atom_of_its_element": {"Ni 3d": 0.21, "Au 5d": 0.051, "Sn 5s": 0.05, "Sn 5p": 0.41}}, "structure": {"cell": {"a": 6.503, "b": 6.537, "c": 6.615, "beta": 97.33}, "sites": [["Ni", "2a", 0, 0, 0], ["Au", "2d", 0.5, 0, 0.5], ["Sn", "4e", 0.0726, 0.1495, 0.6604], ["Sn", "4e", 0.3613, 0.6213, 0.6059]], "relaxed_in": "r²SCAN", "starting_structure": "a calculated one from the Alexandria database"}, "ground_state": {"method": "r²SCAN", "program": "our DFT code", "energy_above_hull_meV_per_atom": 89, "magnetic_order": "none"}, "notes_on_the_results": {"notes": ["Within 1.5 eV of the Fermi level the density of states, per eV and atom and averaged over about 0.1 eV, is highest (0.68) at −1.15 eV. Within 1.5 eV of the Fermi level it is lowest (0.30) at +0.40 eV."]}, "run_times": {"this_property": ["Our DFT code, r²SCAN single point with density of states (12 atoms, 6×6×6 k-mesh, 10×10×10 k-mesh for the density of states): 89 s on 16 vCPUs (Intel Xeon)."]}}